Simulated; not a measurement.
{"title": "Li dissolved in Ni₂Si", "series": ["Guests in Ni₂Si, between the sites", "Guests in Ni₂Si, on the Ni site", "Guests in Ni₂Si, on the Si site", "Li in silicides, between the sites", "Li in silicides, on a metal's site", "Li in silicides, on a non-metal's site"], "method": "Plane-wave PAW DFT in our DFT code, in a neutral periodic cell of the ideal crystal, of fixed size, at 0 K, with no zero-point energy or spin–orbit coupling. The learned potential PET-OMat-S 1.0 proposed starting structures, and gives none of the values. r²SCAN relaxed them with quicker settings: a 2×2×2 k-mesh, a smearing of 0.2 eV, coarser grids, larger cores for a host's late metals, and plane waves that fade out around 390 eV. r²SCAN's energies are single points at those structures, on a 7×7×6 mesh (interpolated from a coarser one) with that cutoff at 510 eV and a search for lower electronic and magnetic states, and are extrapolated from a smearing of 0.1 eV to none. PBEsol, RPBE and optB86b-vdW gave single points on the coarse mesh, with spin only where r²SCAN has moments and with those structures stretched to each one's own lattice, and take r²SCAN's correction for the mesh.", "definitions": "A solution energy is that of putting one guest atom in the crystal, and is positive where that costs energy. The guest comes from body-centred cubic Li. A removed host atom goes to a reservoir at either of two limits. Each is where the host meets that pure element (face-centred cubic Ni; diamond-cubic Si) or, if that comes first, where the other element's vacancies cost nothing. Each method has its own limits, which are named as in r²SCAN. These are outer bounds, which ignore antisites, the host's other compounds and any that the guest would form. A relaxation volume is by how much the defect would swell the crystal at a fixed shape (which the bulk modulus also assumes), from the cell's pressure. The strain energy is roughly what that swelling would take off the solution energy, and hasn't been taken off. A route's highest saddle includes the making of any vacancy, and so is its activation energy in equilibrium, along its easiest direction. Routes and sites that aren't listed aren't compared, and may be lower.", "known_errors": "These solution energies haven't been checked against measurements. Interstitials' barriers in compounds haven't been checked against measurements. In compounds, activation energies were on average 51% off the measured ones, and 9 of 10 were too high. That misses our mark for the values. In tests, a final mesh 1.6 times as dense moved 9 solution energies by 0.03 eV on average (0.9% of their size, and 0.06 eV at most). Cells of twice the size moved 15 solution energies by 0.05 eV on average (1.4% of their size, and 0.19 eV at most). VASP in our DFT code's place moved 9 solution energies by 0.01 eV on average (0.3% of their size, and 0.03 eV at most).", "host": {"name": "Ni₂Si", "structure": "Co₂Si type", "space_group": "Pnma (62)", "r²SCAN lattice constants, Å": [4.93, 3.698, 7.01], "r²SCAN bulk modulus, GPa": 219, "supercell": "96 sites, at least 10.19 Å from their images", "formation energy, eV per atom": {"r²SCAN": -0.53, "PBEsol": -0.62, "RPBE": -0.51, "optB86b-vdW": -0.54}, "r²SCAN mean Bader charges, e": {"Ni": -0.28, "Si": 0.56}, "r²SCAN chemical potentials, in eV from the pure elements'": {"Ni-rich": {"Ni": 0.0, "Si": -1.58}, "Si-rich": {"Ni": -0.79, "Si": 0.0}}}, "sites": {"on the Ni site": {"solution energy, eV": {"against pure Ni": {"r²SCAN": 0.36, "PBEsol": 0.45, "RPBE": 0.35, "optB86b-vdW": 0.36}, "Ni-rich": {"r²SCAN": 0.36, "PBEsol": 0.45, "RPBE": 0.35, "optB86b-vdW": 0.36}, "Si-rich": {"r²SCAN": -0.43, "PBEsol": -0.49, "RPBE": -0.42, "optB86b-vdW": -0.44}}, "agreement": "r²SCAN, PBEsol, RPBE and optB86b-vdW put its value against pure Ni from 0.35 to 0.45 eV, a spread of 28% of r²SCAN's value.", "in r²SCAN": {"guest's nearest atoms' distances, Å": {"Ni": [2.43, 2.48, 2.51, 2.55, 2.55, 2.6, 2.6, 2.73], "Si": [2.44, 2.44, 2.53, 2.53, 2.59, 3.14]}, "guest's Bader charge, e": 0.83, "guest's Bader volume, Å³": 2.7, "guest's moment, μB": 0.0, "relaxation volume, Å³": 1.5, "those distances in the perfect crystal, Å": {"Si": [2.32, 2.32, 2.39, 2.55, 2.55], "Ni": [2.54, 2.54, 2.54, 2.54, 2.56, 2.61, 2.69, 2.69]}, "guest's distance from the site, Å": 0.15, "largest move of a host atom, Å": 0.07, "strain energy of the fixed cell, eV": 0.0, "atoms around the guest (x y z from it, Å)": "Ni 0.64 0.00 2.34; Si -1.33 1.89 -0.80; Si -1.33 -1.89 -0.80; Ni 2.43 0.00 0.48; Ni -2.47 0.00 0.43; Si 1.25 1.88 1.15; Si 1.25 -1.88 1.15; Ni 1.36 1.82 -1.16; Ni 1.36 -1.82 -1.16; Si 0.82 0.00 -2.46; Ni -1.06 1.86 1.47; Ni -1.06 -1.86 1.47; Ni -1.86 0.00 -2.00; Si -1.64 0.00 2.68", "each Wyckoff site's energy over the lowest, with the quicker settings, eV": [["4c", 0.0], ["4c", 0.4]]}}, "on the Si site": {"solution energy, eV": {"against pure Si": {"r²SCAN": 0.96, "PBEsol": 1.16, "RPBE": 0.8, "optB86b-vdW": 0.86}, "Ni-rich": {"r²SCAN": -0.62, "PBEsol": -0.71, "RPBE": -0.75, "optB86b-vdW": -0.75}, "Si-rich": {"r²SCAN": 0.96, "PBEsol": 1.16, "RPBE": 0.8, "optB86b-vdW": 0.86}}, "agreement": "r²SCAN, PBEsol, RPBE and optB86b-vdW put its value against pure Si from 0.80 to 1.16 eV, a spread of 37% of r²SCAN's value.", "in r²SCAN": {"guest's nearest atoms' distances, Å": {"Ni": [2.34, 2.34, 2.36, 2.37, 2.37, 2.41, 2.43, 2.6, 2.63, 2.63], "Si": [2.95, 3.03, 3.03]}, "guest's Bader charge, e": 0.83, "guest's Bader volume, Å³": 2.7, "guest's moment, μB": 0.0, "relaxation volume, Å³": -1.3, "those distances in the perfect crystal, Å": {"Ni": [2.29, 2.29, 2.29, 2.3, 2.32, 2.32, 2.39, 2.55, 2.55, 2.68]}, "guest's distance from the site, Å": 0.09, "largest move of a host atom, Å": 0.13, "strain energy of the fixed cell, eV": 0.0, "atoms around the guest (x y z from it, Å)": "Ni 0.67 1.88 1.21; Ni 0.67 -1.88 1.21; Ni -0.05 0.00 -2.36; Ni -1.19 1.91 -0.73; Ni -1.19 -1.91 -0.73; Ni 2.39 0.00 0.33; Ni -0.75 0.00 2.32; Ni -2.58 0.00 0.35; Ni 1.30 1.89 -1.28; Ni 1.30 -1.90 -1.28; Si -2.26 0.00 -1.89; Si -1.89 1.83 1.52; Si -1.89 -1.83 1.52; Si 2.44 0.00 -1.93; Ni 1.72 0.00 2.80"}}, "added, as an interstitial": {"solution energy, eV": {"r²SCAN": 2.77, "PBEsol": 2.79, "RPBE": 2.5, "optB86b-vdW": 2.56}, "agreement": "r²SCAN, PBEsol, RPBE and optB86b-vdW put it from 2.50 to 2.79 eV, a spread of 10% of r²SCAN's value.", "in r²SCAN": {"form": "The guest lies off the sites, 0.82 Å from the nearest. Empty or shared site: Ni (0.8 Å from the guest). An atom of Ni lies off the sites, 1.93 Å from the guest.", "guest's nearest atoms' distances, Å": {"Ni": [1.93, 2.06, 2.31, 2.31, 2.34], "Si": [2.39, 2.39]}, "guest's Bader charge, e": 0.8, "guest's Bader volume, Å³": 2.3, "guest's moment, μB": 0.0, "relaxation volume, Å³": 13.5, "atoms around the guest (x y z from it, Å)": "Ni 0.13 0.00 -1.93; Ni -0.91 0.00 1.85; Ni 0.98 -1.91 0.86; Ni 0.98 1.91 0.86; Ni 2.33 0.00 -0.27; Si -1.37 -1.89 0.51; Si -1.37 1.89 0.51; Si 1.49 0.00 2.04; Ni -2.52 0.00 -0.18; Si 1.25 -1.84 -1.46; Si 1.25 1.84 -1.46; Ni -1.55 -1.80 -1.83; Ni -1.55 1.80 -1.83", "strain energy of the fixed cell, eV": 0.12}}}, "compared": {"Ni-rich": {"lowest of these sites": {"r²SCAN": "Si site", "PBEsol": "Si site", "RPBE": "Si site", "optB86b-vdW": "Si site"}, "each route's highest saddle over the guest on its lowest site, eV": {"as an interstitial": {"r²SCAN": 4.06, "PBEsol": 4.16, "RPBE": 3.81, "optB86b-vdW": 3.93}, "by Ni vacancies": {"r²SCAN": 3.42, "PBEsol": 3.74, "RPBE": 3.34, "optB86b-vdW": 3.48}}, "lowest of these routes": {"r²SCAN": "by Ni vacancies", "PBEsol": "by Ni vacancies", "RPBE": "by Ni vacancies", "optB86b-vdW": "by Ni vacancies"}}, "Si-rich": {"lowest of these sites": {"r²SCAN": "Ni site", "PBEsol": "Ni site", "RPBE": "Ni site", "optB86b-vdW": "Ni site"}, "each route's highest saddle over the guest on its lowest site, eV": {"as an interstitial": {"r²SCAN": 3.87, "PBEsol": 3.93, "RPBE": 3.49, "optB86b-vdW": 3.62}, "by Ni vacancies": {"r²SCAN": 1.65, "PBEsol": 1.64, "RPBE": 1.47, "optB86b-vdW": 1.56}}, "lowest of these routes": {"r²SCAN": "by Ni vacancies", "PBEsol": "by Ni vacancies", "RPBE": "by Ni vacancies", "optB86b-vdW": "by Ni vacancies"}}}, "run_times": ["r²SCAN relaxation of the perfect supercell, in our DFT code (96 atoms): 31 s on 16 vCPUs (AMD EPYC).", "r²SCAN single points at the full cutoff, on the fine mesh with a search for lower electronic states, and on the coarse mesh, in our DFT code, 9 runs (96 to 97 atoms): 29 to 40 s each on one H100.", "single points in PBEsol, RPBE, optB86b-vdW, in our DFT code, 4 runs (96 to 97 atoms): 9 to 43 s each on one H100.", "relaxations of a reference crystal or molecule in each functional, in our DFT code, 8 runs (1 to 12 atoms): 4 to 52 s each on 8 vCPUs (AMD EPYC).", "a search for single sites' forms with the learned potential PET-OMat-S 1.0, which only proposes structures, 2 runs (96 atoms): 55 to 62 s each on 4 vCPUs (AMD EPYC).", "r²SCAN relaxations of one site, in our DFT code, 2 runs (96 atoms): 47 to 68 s each on 8 vCPUs (AMD EPYC 9755).", "a search for forms and paths with the learned potential PET-OMat-S 1.0, which only proposes structures (97 atoms): 650 s on 8 vCPUs (Intel Xeon).", "a stretch of the search for the lowest path, which is many r²SCAN relaxations and elastic bands, in our DFT code (97 atoms): 183 s on one H100."]}